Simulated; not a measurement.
{"formula": "FeRh5", "space_group": "Cmmm", "property": "magnetocrystalline anisotropy and orbital moments", "method": {"name": "r²SCAN with spin–orbit coupling, in the projected form, by second variation, summed by tetrahedra", "program": "dft", "known_error": "On 20 ferromagnetic metals in our tests, given their measured structures and orders, it had the measured easy direction for 16 and the anisotropy constant within a factor of two for 10, but another order can reverse its sign. r²SCAN has no unique form for spins that can tilt. On 60 random magnets with small cells, in the DFT code but with smearing, older PAW data and coarser k-meshes, the spin–orbit part in its multicollinear form, which we trust less, differed from the projected form's by a median of 21%, and had the other sign for 6. In the projected form, second variation came within 10% of self-consistent runs for 56 of the 58 of those that had both."}, "notes": ["In the calculated order, spins are opposed in half of the Fe–Fe pairs at 3.78 Å and in all at 5.35 Å. The real crystal's pattern can be another.", "The anisotropy is for 0 K, and includes the dipolar energy. We haven't tested the orbital moments against measurements.", "An element's sites are numbered as they come in the structure.", "The remaining notes are on the crystal's structure and ground state.", "r²SCAN puts the magnetic metals Cr, Fe and Co too low in energy beside many of their compounds, so one that has been made can seem unstable, most of all where that element is among its competing phases.", "r²SCAN can give a metal moments that are too large, or that the real one lacks, and can choose the wrong order."], "structure": {"cell": {"a": 3.778, "b": 11.361, "c": 3.784}, "sites": [["Fe", "2a", 0, 0, 0], ["Rh", "2c", 0.5, 0, 0.5], ["Rh", "4i", 0, 0.335, 0], ["Rh", "4j", 0, 0.1652, 0.5]], "relaxed_in": "r²SCAN", "starting_structure": "a calculated one from the Open Quantum Materials Database"}, "values": {"anisotropy_constant_MJ_per_m3": 0.82, "anisotropy_energy_meV_per_magnetic_atom": 0.42, "easy_axis": "a", "hard_axis": "c", "direction_is_clear_of_the_k_point_error": true, "orbital_moments_μB": {"spins along a": {"Fe": 0.058, "Rh2": -0.008}, "spins along b": {"Fe": 0.056, "Rh2": -0.008}}}, "ground_state": {"method": "r²SCAN", "program": "dft", "energy_above_hull_meV_per_atom": 24, "magnetic_order": "antiferromagnetic"}, "notes_on_the_results": {"notes": ["Spin–orbit coupling is added to the collinear state by second variation. In r²SCAN the spin moments within atomic spheres are Fe ±3.33 μB.", "The easiest direction is a. Spins along b cost 0.42 meV per magnetic atom more, and along c, the hardest, 0.54. The barrier between the first two is K = 0.82 MJ/m³, to within about 0.04 from the k-points and how they are summed.", "In meV per magnetic atom, the energy along b less that along a is made of +0.363 from spin–orbit coupling in second variation with smearing, +0.038 from removing the smearing and +0.016 from the dipolar fields between the atoms (without a sample's shape). Half the change in each element's spin–orbit energy is Fe +0.067, Rh +0.274. That splits what two elements cause together equally between them, and would add up to the first part if second order were exact.", "Orbital moments are means over a site's atoms, projected on orthogonalised (Löwdin) atomic orbitals, in second variation, and positive where parallel to the atom's spin.", "The dipolar part is summed over the spin density of the run without spin–orbit coupling. It leaves out each atom's field on itself, taking an atom to be all the points that lie nearest to it.", "In its projected form, r²SCAN sees the spin density only along the direction that is being tested, so a tilt of the spins away from that direction has no exchange field.", "The finest k-mesh has 8,100 points. The directions' energies are summed on it by tetrahedra, which have no smearing but converge more slowly with the k-mesh. The density, the spin and orbital moments and the elements' shares have a Gaussian smearing of 0.1 eV. The PAW data and the cutoff, of 561 eV, are the defaults of the DFT code."]}, "run_times": {"this_property": ["r²SCAN single point (12 atoms, 300 k-points, spin-polarised): 26 s on 8 vCPUs (Intel Xeon).", "NumPy and SciPy, dipolar sum over the spin density: 4 s on 8 vCPUs (Intel Xeon).", "r²SCAN single point with force-theorem magnetic anisotropy, continued from the converged state, 2 runs (12 atoms, 300 k-points, spin-polarised): 4.7 min (2,400-point k-mesh for the non-self-consistent bands) and 9.7 min (8,100-point k-mesh for the non-self-consistent bands) on 8 vCPUs (Intel Xeon).", "Together these used 2.0 vCPU-hours."]}}